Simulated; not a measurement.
{"formula": "RbNiRhF6", "space_group": "P312", "property": "effective masses", "method": {"name": "r²SCAN+U without spin–orbit coupling or phonons, as the bare bands' conductivity masses, averaged over each edge's carriers at 300 K", "program": "The DFT code and BoltzTraP2 26.3.1"}, "notes": ["A carrier's mass is the harmonic mean over directions.", "The distance to the next band is the least at one k-point, among the states within 0.1 eV of the edge.", "A density-of-states mass is that of one band with both spins which would hold as many carriers.", "The moments are held in their order, which a real crystal may have lost at 300 K. Another order, even of nearly the same energy, can halve or double a heavy mass.", "Values are capped at 50 mₑ. A heavier mass is only rough, and the interpolation's noise can make it far too light.", "These masses can depend strongly on the U, and with the same U two codes differed by a quarter in one of our tests. Real carriers in such a crystal may hop as small polarons, which are left out.", "The remaining notes are on the crystal's structure and ground state.", "In our tests on five chlorides and bromides, the gap in r²SCAN with a U was up to 1.5 eV too narrow. We have tested no fluoride, whose gap may be several eV too narrow.", "r²SCAN+U can choose the wrong magnetic order, or give one to a crystal that really has none."], "caution": "Some of these results are doubtful; see the notes after them.", "structure": {"cell": {"a": 5.275, "c": 6.206}, "sites": [["Rb", "1a", 0, 0, 0], ["Ni", "1d", "1/3", "2/3", 0.5], ["Rh", "1f", "2/3", "1/3", 0.5], ["F", "6l", 0.3642, 0.0045, 0.6743]], "relaxed_in": "r²SCAN+U (U = 2.4 eV on Ni)", "starting_structure": "a calculated one from the Alexandria database"}, "values": {"electron_mass_mₑ": 19, "electron_masses_by_direction_mₑ": {"in the ab plane": 17, "along c": 25}, "electron_density_of_states_mass_mₑ": 24, "effective_density_of_conduction_states_at_300_K_per_cm3": 2.9e+21, "conduction_bottom_at": "L", "distance_to_the_next_conduction_band_of_its_spin_eV": 0.01, "distance_to_the_conduction_bottom_of_the_other_spin_eV": 0.0, "hole_mass_mₑ": "over 50", "hole_masses_by_direction_mₑ": {"in the ab plane": "over 50", "along c": "over 50"}, "hole_density_of_states_mass_mₑ": 39, "effective_density_of_valence_states_at_300_K_per_cm3": 6.1e+21, "valence_top_at": "M", "distance_to_the_next_valence_band_of_its_spin_eV": 0.0, "distance_to_the_valence_top_of_the_other_spin_eV": 0.01}, "ground_state": {"method": "r²SCAN+U", "program": "dft", "energy_above_hull_meV_per_atom": 5, "magnetic_order": "ferromagnetic", "kind_of_order_is_decided_in_this_method": false}, "notes_on_the_results": {"notes": ["Holes, whose edge lies at M: 76 mₑ in the ab plane and 98 along c, with a harmonic mean of 82. Their density-of-states mass, that of one band with both spins which would hold as many carriers as all their valleys do, is 39.0 mₑ. At the edge's own wavevector, the next band of its spin lies 0.04 eV lower. Among the states within 0.1 eV of the edge, that vertical distance falls to zero. The other spin's edge lies about 0.01 eV lower.", "The gap of these bands, 2.76 eV, is well under HSE06's, 4.65, but HSE06 can overstate the gaps of such compounds, so either may be the nearer.", "The remaining notes are on the crystal's structure and ground state.", "The magnetic order is undecided, since the lowest states are too close to rank with confidence."], "on_the_method": {"known_error": "We have no test on magnets or on bands as narrow as its electrons' and holes', whose masses depend strongly on the functional and the U, and whose real carriers often hop as small polarons."}}, "run_times": {"this_property": ["r²SCAN+U single point with band energies, 4 runs (9 atoms, 294 k-points, spin-polarised): from 11 s (bands at 55 k-points) to 29 s (bands at 320 k-points) on 16 vCPUs (Intel Xeon), summing to 73 s.", "BoltzTraP2, band interpolation and Boltzmann transport (9 atoms, 10 bands, 55 irreducible k-points): 6 s on 4 vCPUs (AMD EPYC).", "Together these used 20 vCPU-minutes."]}}